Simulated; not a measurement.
{"material": "amorphous Al₀.₅Hf₀.₅O₁.₅N₀.₁₇ on 4H-SiC", "family": "amorphous insulators on GaN and silicon carbide", "design": {"channel": "4H-SiC", "host": "Al", "guest": "Hf", "share": 0.5, "nitrogen": 0.1}, "what": "one periodic stack of amorphous Al₀.₅Hf₀.₅O₁.₅N₀.₁₇ and 4H-SiC(0001), with two interfaces", "formula": "Al20Hf20C120H24N8O70Si120", "method": "Quenched from the melt with the learned potential PET-MAD, and partly relaxed in r²SCAN with the channel's inner planes held. The barriers use this stack's line-up, HSE06 edges for the channel, and dielectric-dependent PBE0 edges for the vibrating glass. The channel is two mirrored halves, whose backs are capped with hydrogen and face each other across a gap.", "check_against_measurements": {"summary": "Barriers for holes were compared with 18 photoemission values from three groups, mostly of simple oxides on GaN. A change of insulator within one group's values was 0.63 eV off, against 1.03 eV for predicting no change, but among the metal oxides alone it was hardly better than predicting no change. Barriers for electrons failed the same check (1.6 eV off, no better than no change), and oxynitrides, the interface's own dipole and the other properties are unchecked.", "properties": {"barrier for holes": {"bar": "missed, with an error in a change of 0.63 eV, where 0.5 was allowed and predicting no change gives 1.03", "least_change_taken_as_resolved": "0.65 eV"}}, "failed": {"barrier for electrons": "an error in a change of 1.63 eV, against a bar of 0.50 and 1.60 for predicting no change"}}, "known_limit": "Against 12 measured cases on GaN and SiC, ten of this method's conduction edges were within about 0.8 eV, as often high as low. MgO's was about 3 eV too low, and that of an oxide of Al and Ti 1.5 eV too high. So a change in the barrier for electrons between insulators was no better than predicting none.", "caveats": ["By our own rule, a cell is partly crystallised if its cations' strongest Bragg peak is over half a perfect crystal's. Glassy ones have 0.15 to 0.4 of it, and some lie between.", "The hybrid's gaps of these glasses can miss those of real films by about 2 eV either way. Silica's is 9.9 eV against a measured 8.9 (Afanas'ev and Stesmans, 2000), and MgO's barriers on GaN are 2.3 eV for holes and 0.1 for electrons, against a measured 1.2 and 2.8 (Supardan and colleagues, 2019)."], "against_photoemission": "This very pair wasn't compared. In the check's Al₂Hf₂O₇ on 4H-SiC, the insulator's conduction edge over the channel's valence edge is 0.24 eV below one group's measured value, and the barrier for holes is 1.01 eV above one group's measured value. Nitrogen moves the valence edge, and this design may miss by another amount.", "quench_ps": 13.8, "partly_crystallised": false, "strongest_bragg_peak_of_the_cations": 0.19, "barriers_ev": {"electrons": 0.747, "holes": 1.865}, "r2scan_gap_at_one_k_point_ev": 2.621, "largest_force_left_ev_angstrom": 0.076, "structure_from_learned_potential": {"lattice_angstrom": [[9.228, 5.328, 0.0], [-9.228, 5.328, 0.0], [0.0, 0.0, 45.483]], "sites_fractional": [["Si", 0.9948, 0.4992, 0.602], ["Si", 0.1596, 0.8341, 0.6031], ["Si", 0.9898, 0.9976, 0.6033], ["Si", 0.164, 0.337, 0.6032], ["Si", 0.3308, 0.6682, 0.6031], ["Si", 0.3267, 0.1646, 0.6014], ["Si", 0.4945, 0.4992, 0.6026], ["Si", 0.6614, 0.8349, 0.6024], ["Si", 0.4933, 0.9984, 0.6035], ["Si", 0.6611, 0.3382, 0.6031], ["Si", 0.8313, 0.667, 0.6023], ["Si", 0.8315, 0.1648, 0.6021], ["C", 0.1624, 0.6675, 0.5899], ["C", 0.3277, 0.9984, 0.5886], ["C", 0.1607, 0.1671, 0.5897], ["C", 0.3306, 0.5013, 0.5887], ["C", 0.4948, 0.8341, 0.5886], ["C", 0.4949, 0.333, 0.5886], ["C", 0.6629, 0.6657, 0.5897], ["C", 0.8279, 1.0, 0.5874], ["C", 0.663, 0.1688, 0.5908], ["C", 0.829, 0.4996, 0.5884], ["C", 0.9958, 0.8335, 0.5885], ["C", 0.9969, 0.3339, 0.5887], ["Si", 0.166, 0.6671, 0.5476], ["Si", 0.3322, 0.9993, 0.5472], ["Si", 0.1653, 0.1667, 0.5477], ["Si", 0.3329, 0.5001, 0.5473], ["Si", 0.499, 0.8336, 0.5474], ["Si", 0.4994, 0.3335, 0.5471], ["Si", 0.6661, 0.6668, 0.5476], ["Si", 0.8326, 0.0001, 0.5469], ["Si", 0.6659, 0.1669, 0.5479], ["Si", 0.8324, 0.4998, 0.547], ["Si", 0.9995, 0.8335, 0.5473], ["Si", 0.9995, 0.3332, 0.5472], ["C", 0.1667, 0.5, 0.5334], ["C", 0.3333, 0.8333, 0.5334], ["C", 0.1667, 1.0, 0.5334], ["C", 0.3333, 0.3333, 0.5334], ["C", 0.5, 0.6667, 0.5334], ["C", 0.5, 0.1667, 0.5334], ["C", 0.6667, 0.5, 0.5334], ["C", 0.8333, 0.8333, 0.5334], ["C", 0.6667, 1.0, 0.5334], ["C", 0.8333, 0.3333, 0.5334], ["C", 0.0, 0.6667, 0.5334], ["C", 0.0, 0.1667, 0.5334], ["Si", 0.1667, 0.5, 0.4918], ["Si", 0.3333, 0.8333, 0.4918], ["Si", 0.1667, 1.0, 0.4918], ["Si", 0.3333, 0.3333, 0.4918], ["Si", 0.5, 0.6667, 0.4918], ["Si", 0.5, 0.1667, 0.4918], ["Si", 0.6667, 0.5, 0.4918], ["Si", 0.8333, 0.8333, 0.4918], ["Si", 0.6667, 1.0, 0.4918], ["Si", 0.8333, 0.3333, 0.4918], ["Si", 0.0, 0.6667, 0.4918], ["Si", 0.0, 0.1667, 0.4918], ["C", 0.1667, 0.6667, 0.4779], ["C", 0.3333, 0.0, 0.4779], ["C", 0.1667, 0.1667, 0.4779], ["C", 0.3333, 0.5, 0.4779], ["C", 0.5, 0.8333, 0.4779], ["C", 0.5, 0.3333, 0.4779], ["C", 0.6667, 0.6667, 0.4779], ["C", 0.8333, 0.0, 0.4779], ["C", 0.6667, 0.1667, 0.4779], ["C", 0.8333, 0.5, 0.4779], ["C", 0.0, 0.8333, 0.4779], ["C", 0.0, 0.3333, 0.4779], ["Si", 0.1667, 0.6667, 0.4364], ["Si", 0.3333, 0.0, 0.4364], ["Si", 0.1667, 0.1667, 0.4364], ["Si", 0.3333, 0.5, 0.4364], ["Si", 0.5, 0.8333, 0.4364], ["Si", 0.5, 0.3333, 0.4364], ["Si", 0.6667, 0.6667, 0.4364], ["Si", 0.8333, 0.0, 0.4364], ["Si", 0.6667, 0.1667, 0.4364], ["Si", 0.8333, 0.5, 0.4364], ["Si", 0.0, 0.8333, 0.4364], ["Si", 0.0, 0.3333, 0.4364], ["C", 1.0, 0.5, 0.4227], ["C", 0.1667, 0.8333, 0.4227], ["C", 0.0, 0.0, 0.4227], ["C", 0.1667, 0.3333, 0.4227], ["C", 0.3333, 0.6667, 0.4227], ["C", 0.3333, 0.1667, 0.4227], ["C", 0.5, 0.5, 0.4227], ["C", 0.6667, 0.8333, 0.4227], ["C", 0.5, 1.0, 0.4227], ["C", 0.6667, 0.3333, 0.4227], ["C", 0.8333, 0.6667, 0.4227], ["C", 0.8333, 0.1667, 0.4227], ["Si", 1.0, 0.5, 0.3811], ["Si", 0.1667, 0.8333, 0.3811], ["Si", 0.0, 0.0, 0.3811], ["Si", 0.1667, 0.3333, 0.3811], ["Si", 0.3333, 0.6667, 0.3811], ["Si", 0.3333, 0.1667, 0.3811], ["Si", 0.5, 0.5, 0.3811], ["Si", 0.6667, 0.8333, 0.3811], ["Si", 0.5, 1.0, 0.3811], ["Si", 0.6667, 0.3333, 0.3811], ["Si", 0.8333, 0.6667, 0.3811], ["Si", 0.8333, 0.1667, 0.3811], ["C", 0.1667, 0.6667, 0.3672], ["C", 0.3333, 0.0, 0.3672], ["C", 0.1667, 0.1667, 0.3672], ["C", 0.3333, 0.5, 0.3672], ["C", 0.5, 0.8333, 0.3672], ["C", 0.5, 0.3333, 0.3672], ["C", 0.6667, 0.6667, 0.3672], ["C", 0.8333, 0.0, 0.3672], ["C", 0.6667, 0.1667, 0.3672], ["C", 0.8333, 0.5, 0.3672], ["C", 0.0, 0.8333, 0.3672], ["C", 0.0, 0.3333, 0.3672], ["H", 0.1667, 0.6667, 0.3437], ["H", 0.3333, 0.0, 0.3437], ["H", 0.1667, 0.1667, 0.3437], ["H", 0.3333, 0.5, 0.3437], ["H", 0.5, 0.8333, 0.3437], ["H", 0.5, 0.3333, 0.3437], ["H", 0.6667, 0.6667, 0.3437], ["H", 0.8333, 0.0, 0.3437], ["H", 0.6667, 0.1667, 0.3437], ["H", 0.8333, 0.5, 0.3437], ["H", 0.0, 0.8333, 0.3437], ["H", 0.0, 0.3333, 0.3437], ["Si", 0.0025, 0.5002, 1.0], ["Si", 0.1758, 0.8424, 0.0005], ["Si", 0.0021, 0.0009, 0.9999], ["Si", 0.1679, 0.3341, 0.0012], ["Si", 0.343, 0.6719, 0.0007], ["Si", 0.3357, 0.1702, 0.0001], ["Si", 0.5015, 0.5013, 0.9999], ["Si", 0.6713, 0.8338, 0.9989], ["Si", 0.5042, 0.004, 0.9997], ["Si", 0.6683, 0.3355, 0.0002], ["Si", 0.8375, 0.6659, 0.0002], ["Si", 0.8349, 0.1664, 0.9995], ["C", 0.1716, 0.6698, 0.0123], ["C", 0.3379, 0.0049, 0.0147], ["C", 0.1677, 0.1684, 0.014], ["C", 0.3355, 0.5016, 0.0139], ["C", 0.5057, 0.8369, 0.0137], ["C", 0.502, 0.3368, 0.0139], ["C", 0.6696, 0.6653, 0.0135], ["C", 0.8352, 0.0006, 0.0137], ["C", 0.67, 0.1692, 0.0135], ["C", 0.8382, 0.5016, 0.014], ["C", 0.004, 0.8338, 0.0135], ["C", 0.0025, 0.3352, 0.0139], ["Si", 0.1674, 0.6673, 0.055], ["Si", 0.334, 0.001, 0.0556], ["Si", 0.1665, 0.1668, 0.0554], ["Si", 0.3339, 0.5002, 0.0556], ["Si", 0.5013, 0.8343, 0.0552], ["Si", 0.5004, 0.3341, 0.0553], ["Si", 0.6671, 0.6661, 0.0552], ["Si", 0.8332, 1.0, 0.0551], ["Si", 0.667, 0.1667, 0.0551], ["Si", 0.8341, 0.5003, 0.0555], ["Si", 0.0005, 0.8333, 0.0553], ["Si", 0.0001, 0.3334, 0.0555], ["C", 0.1667, 0.5, 0.0691], ["C", 0.3333, 0.8333, 0.0691], ["C", 0.1667, 1.0, 0.0691], ["C", 0.3333, 0.3333, 0.0691], ["C", 0.5, 0.6667, 0.0691], ["C", 0.5, 0.1667, 0.0691], ["C", 0.6667, 0.5, 0.0691], ["C", 0.8333, 0.8333, 0.0691], ["C", 0.6667, 1.0, 0.0691], ["C", 0.8333, 0.3333, 0.0691], ["C", 0.0, 0.6667, 0.0691], ["C", 0.0, 0.1667, 0.0691], ["Si", 0.1667, 0.5, 0.1107], ["Si", 0.3333, 0.8333, 0.1107], ["Si", 0.1667, 1.0, 0.1107], ["Si", 0.3333, 0.3333, 0.1107], ["Si", 0.5, 0.6667, 0.1107], ["Si", 0.5, 0.1667, 0.1107], ["Si", 0.6667, 0.5, 0.1107], ["Si", 0.8333, 0.8333, 0.1107], ["Si", 0.6667, 1.0, 0.1107], ["Si", 0.8333, 0.3333, 0.1107], ["Si", 0.0, 0.6667, 0.1107], ["Si", 0.0, 0.1667, 0.1107], ["C", 0.1667, 0.6667, 0.1246], ["C", 0.3333, 0.0, 0.1246], ["C", 0.1667, 0.1667, 0.1246], ["C", 0.3333, 0.5, 0.1246], ["C", 0.5, 0.8333, 0.1246], ["C", 0.5, 0.3333, 0.1246], ["C", 0.6667, 0.6667, 0.1246], ["C", 0.8333, 0.0, 0.1246], ["C", 0.6667, 0.1667, 0.1246], ["C", 0.8333, 0.5, 0.1246], ["C", 0.0, 0.8333, 0.1246], ["C", 0.0, 0.3333, 0.1246], ["Si", 0.1667, 0.6667, 0.1661], ["Si", 0.3333, 0.0, 0.1661], ["Si", 0.1667, 0.1667, 0.1661], ["Si", 0.3333, 0.5, 0.1661], ["Si", 0.5, 0.8333, 0.1661], ["Si", 0.5, 0.3333, 0.1661], ["Si", 0.6667, 0.6667, 0.1661], ["Si", 0.8333, 0.0, 0.1661], ["Si", 0.6667, 0.1667, 0.1661], ["Si", 0.8333, 0.5, 0.1661], ["Si", 0.0, 0.8333, 0.1661], ["Si", 0.0, 0.3333, 0.1661], ["C", 1.0, 0.5, 0.1798], ["C", 0.1667, 0.8333, 0.1798], ["C", 0.0, 0.0, 0.1798], ["C", 0.1667, 0.3333, 0.1798], ["C", 0.3333, 0.6667, 0.1798], ["C", 0.3333, 0.1667, 0.1798], ["C", 0.5, 0.5, 0.1798], ["C", 0.6667, 0.8333, 0.1798], ["C", 0.5, 1.0, 0.1798], ["C", 0.6667, 0.3333, 0.1798], ["C", 0.8333, 0.6667, 0.1798], ["C", 0.8333, 0.1667, 0.1798], ["Si", 1.0, 0.5, 0.2214], ["Si", 0.1667, 0.8333, 0.2214], ["Si", 0.0, 0.0, 0.2214], ["Si", 0.1667, 0.3333, 0.2214], ["Si", 0.3333, 0.6667, 0.2214], ["Si", 0.3333, 0.1667, 0.2214], ["Si", 0.5, 0.5, 0.2214], ["Si", 0.6667, 0.8333, 0.2214], ["Si", 0.5, 1.0, 0.2214], ["Si", 0.6667, 0.3333, 0.2214], ["Si", 0.8333, 0.6667, 0.2214], ["Si", 0.8333, 0.1667, 0.2214], ["C", 0.1667, 0.6667, 0.2353], ["C", 0.3333, 0.0, 0.2353], ["C", 0.1667, 0.1667, 0.2353], ["C", 0.3333, 0.5, 0.2353], ["C", 0.5, 0.8333, 0.2353], ["C", 0.5, 0.3333, 0.2353], ["C", 0.6667, 0.6667, 0.2353], ["C", 0.8333, 0.0, 0.2353], ["C", 0.6667, 0.1667, 0.2353], ["C", 0.8333, 0.5, 0.2353], ["C", 0.0, 0.8333, 0.2353], ["C", 0.0, 0.3333, 0.2353], ["H", 0.1667, 0.6667, 0.2588], ["H", 0.3333, 0.0, 0.2588], ["H", 0.1667, 0.1667, 0.2588], ["H", 0.3333, 0.5, 0.2588], ["H", 0.5, 0.8333, 0.2588], ["H", 0.5, 0.3333, 0.2588], ["H", 0.6667, 0.6667, 0.2588], ["H", 0.8333, 0.0, 0.2588], ["H", 0.6667, 0.1667, 0.2588], ["H", 0.8333, 0.5, 0.2588], ["H", 0.0, 0.8333, 0.2588], ["H", 0.0, 0.3333, 0.2588], ["O", 0.8444, 0.1587, 0.6386], ["Hf", 0.0807, 0.9406, 0.7653], ["O", 0.6417, 0.7017, 0.7873], ["O", 0.1628, 0.3565, 0.6392], ["O", 0.2036, 0.9385, 0.8538], ["N", 0.9038, 0.7152, 0.857], ["O", 0.2481, 0.657, 0.7453], ["Al", 0.8233, 0.4912, 0.946], ["O", 0.9261, 0.4586, 0.7406], ["Hf", 0.9894, 0.3264, 0.6674], ["N", 0.8204, 0.3417, 0.6846], ["N", 0.6732, 0.8133, 0.9621], ["Al", 0.0016, 0.32, 0.9471], ["O", 0.6486, 0.1752, 0.7399], ["N", 0.0011, 0.4957, 0.9603], ["N", 0.3324, 0.9043, 0.7722], ["O", 0.86, 0.8415, 0.9108], ["Al", 0.1542, 0.456, 0.8882], ["O", 0.1472, 0.9959, 0.6884], ["Hf", 0.6018, 0.3494, 0.8241], ["Hf", 0.3234, 0.9879, 0.6664], ["O", 0.1177, 0.4659, 0.786], ["O", 0.3065, 0.5083, 0.8644], ["Al", 0.8446, 0.8379, 0.948], ["O", 0.5858, 0.7783, 0.8513], ["Al", 0.2789, 0.2587, 0.7701], ["Hf", 0.1767, 0.677, 0.9411], ["O", 0.6814, 0.002, 0.6849], ["Hf", 0.7617, 0.767, 0.8753], ["O", 0.329, 0.3498, 0.9099], ["O", 0.8047, 0.8552, 0.6888], ["Al", 0.6249, 0.5382, 0.7723], ["O", 0.9001, 0.6296, 0.6895], ["O", 0.3559, 0.6759, 0.9637], ["O", 0.4823, 0.1906, 0.6832], ["O", 0.3874, 0.6751, 0.8095], ["O", 0.0062, 0.3211, 0.9085], ["O", 0.6528, 0.0991, 0.8771], ["O", 0.1631, 0.4721, 0.6946], ["O", 0.6982, 0.9823, 0.7958], ["Hf", 0.9597, 0.8357, 0.668], ["Hf", 0.1812, 0.1875, 0.7055], ["Al", 0.417, 0.6912, 0.8795], ["O", 0.6784, 0.3571, 0.9652], ["O", 0.4753, 0.9965, 0.6392], ["O", 0.2647, 0.6064, 0.9108], ["Hf", 0.7146, 0.0228, 0.8398], ["O", 0.9009, 0.9298, 0.7563], ["Al", 0.9016, 0.6641, 0.8187], ["O", 0.4569, 0.2296, 0.8567], ["O", 0.8537, 0.1806, 0.9641], ["O", 0.3369, 0.1673, 0.6377], ["O", 0.9993, 0.1761, 0.6922], ["O", 0.8431, 0.6546, 0.6385], ["Al", 0.64, 0.8398, 0.7047], ["Hf", 0.9531, 0.3916, 0.8183], ["O", 0.1829, 0.3096, 0.7443], ["O", 0.1532, 0.8443, 0.64], ["Hf", 0.357, 0.3459, 0.8681], ["Al", 0.4701, 0.3197, 0.6582], ["O", 0.1682, 0.1197, 0.797], ["Al", 0.8331, 0.4936, 0.6599], ["O", 0.3394, 0.8001, 0.8681], ["O", 0.6548, 0.3677, 0.6399], ["O", 0.2044, 0.857, 0.9636], ["O", 0.2425, 0.1164, 0.7432], ["O", 0.0634, 0.7687, 0.7397], ["O", 0.1674, 0.1977, 0.8562], ["Al", 0.3269, 0.3257, 0.9471], ["O", 0.444, 0.4097, 0.7794], ["Hf", 0.2401, 0.6916, 0.791], ["O", 0.5321, 0.5006, 0.8391], ["Hf", 0.0731, 0.0067, 0.8366], ["O", 0.4792, 0.4806, 0.6394], ["N", 0.3348, 0.1759, 0.9629], ["O", 0.3468, 0.8982, 0.7021], ["Hf", 0.3527, 0.5384, 0.6689], ["N", 0.9622, 0.9791, 0.6397], ["O", 0.4943, 0.0092, 0.9644], ["Al", 0.2633, 0.8258, 0.735], ["O", 0.8974, 0.2161, 0.8433], ["O", 0.0566, 0.6353, 0.8174], ["O", 0.8642, 0.9521, 0.8505], ["O", 0.7233, 0.5088, 0.744], ["O", 0.6597, 0.8445, 0.6374], ["Hf", 0.4245, 0.0231, 0.8688], ["O", 0.4948, 0.6732, 0.6951], ["Al", 0.5272, 0.6493, 0.8201], ["Hf", 0.5474, 0.0483, 0.7799], ["O", 0.3738, 0.0244, 0.9095], ["O", 0.7944, 0.431, 0.9101], ["O", 0.0749, 0.7154, 0.9102], ["O", 0.3328, 0.6613, 0.6388], ["O", 0.9929, 0.9827, 0.9646], ["Al", 0.7263, 0.8772, 0.7691], ["O", 0.9755, 0.4862, 0.6384], ["O", 0.4743, 0.4996, 0.9624], ["O", 0.5453, 0.6897, 0.9052], ["O", 0.537, 0.0482, 0.8254], ["N", 0.7822, 0.3902, 0.8433], ["Hf", 0.6475, 0.1619, 0.6964], ["O", 0.747, 0.5363, 0.7995], ["O", 0.8437, 0.6638, 0.9625], ["O", 0.3513, 0.345, 0.685], ["O", 0.0434, 0.4968, 0.866], ["O", 0.168, 0.3352, 0.9633], ["O", 0.8225, 0.2909, 0.7868], ["Al", 0.9028, 0.6016, 0.7268], ["Hf", 0.0948, 0.7186, 0.868], ["Al", 0.8022, 0.9828, 0.6579], ["O", 0.9941, 0.8412, 0.8035], ["Al", 0.7436, 0.3465, 0.759], ["O", 0.6208, 0.8792, 0.7411], ["Hf", 0.8232, 0.3158, 0.8811], ["Al", 0.5124, 0.6766, 0.944], ["O", 0.5709, 0.2516, 0.7843], ["Hf", 0.1107, 0.4498, 0.7399], ["Al", 0.3638, 0.0373, 0.947]]}, "structure_after_r2scan": {"lattice_angstrom": [[9.228, 5.328, 0.0], [-9.228, 5.328, 0.0], [0.0, 0.0, 45.483]], "sites_fractional": [["Si", 0.9952, 0.4966, 0.6019], ["Si", 0.1608, 0.832, 0.6029], ["Si", 0.9904, 0.9948, 0.6032], ["Si", 0.1647, 0.3353, 0.6029], ["Si", 0.3317, 0.6659, 0.603], ["Si", 0.3279, 0.1627, 0.6013], ["Si", 0.4952, 0.4971, 0.6023], ["Si", 0.6619, 0.8329, 0.6023], ["Si", 0.4948, 0.9967, 0.6032], ["Si", 0.662, 0.3362, 0.6028], ["Si", 0.832, 0.6643, 0.6022], ["Si", 0.8323, 0.1625, 0.602], ["C", 0.1631, 0.6653, 0.5899], ["C", 0.3288, 0.9968, 0.5886], ["C", 0.1617, 0.1653, 0.5899], ["C", 0.3314, 0.4996, 0.5886], ["C", 0.4956, 0.8322, 0.5885], ["C", 0.4955, 0.3311, 0.5884], ["C", 0.6638, 0.6641, 0.5897], ["C", 0.8286, 0.9979, 0.5874], ["C", 0.6642, 0.1672, 0.5908], ["C", 0.8298, 0.4976, 0.5883], ["C", 0.9966, 0.8313, 0.5885], ["C", 0.9973, 0.3318, 0.5886], ["Si", 0.1662, 0.6667, 0.5477], ["Si", 0.3322, 0.9988, 0.5472], ["Si", 0.1654, 0.1664, 0.5477], ["Si", 0.3332, 0.4999, 0.5472], ["Si", 0.4991, 0.8332, 0.5473], ["Si", 0.4994, 0.3331, 0.547], ["Si", 0.6662, 0.6663, 0.5476], ["Si", 0.8326, 0.9996, 0.5469], ["Si", 0.6662, 0.1667, 0.5479], ["Si", 0.8326, 0.4994, 0.547], ["Si", 0.9995, 0.833, 0.5473], ["Si", 0.9996, 0.3328, 0.5472], ["C", 0.1667, 0.5, 0.5334], ["C", 0.3333, 0.8333, 0.5334], ["C", 0.1667, 1.0, 0.5334], ["C", 0.3333, 0.3333, 0.5334], ["C", 0.5, 0.6667, 0.5334], ["C", 0.5, 0.1667, 0.5334], ["C", 0.6667, 0.5, 0.5334], ["C", 0.8333, 0.8333, 0.5334], ["C", 0.6667, 1.0, 0.5334], ["C", 0.8333, 0.3333, 0.5334], ["C", 0.0, 0.6667, 0.5334], ["C", 0.0, 0.1667, 0.5334], ["Si", 0.1667, 0.5, 0.4918], ["Si", 0.3333, 0.8333, 0.4918], ["Si", 0.1667, 1.0, 0.4918], ["Si", 0.3333, 0.3333, 0.4918], ["Si", 0.5, 0.6667, 0.4918], ["Si", 0.5, 0.1667, 0.4918], ["Si", 0.6667, 0.5, 0.4918], ["Si", 0.8333, 0.8333, 0.4918], ["Si", 0.6667, 1.0, 0.4918], ["Si", 0.8333, 0.3333, 0.4918], ["Si", 0.0, 0.6667, 0.4918], ["Si", 0.0, 0.1667, 0.4918], ["C", 0.1667, 0.6667, 0.4779], ["C", 0.3333, 0.0, 0.4779], ["C", 0.1667, 0.1667, 0.4779], ["C", 0.3333, 0.5, 0.4779], ["C", 0.5, 0.8333, 0.4779], ["C", 0.5, 0.3333, 0.4779], ["C", 0.6667, 0.6667, 0.4779], ["C", 0.8333, 0.0, 0.4779], ["C", 0.6667, 0.1667, 0.4779], ["C", 0.8333, 0.5, 0.4779], ["C", 0.0, 0.8333, 0.4779], ["C", 0.0, 0.3333, 0.4779], ["Si", 0.1667, 0.6667, 0.4364], ["Si", 0.3333, 0.0, 0.4364], ["Si", 0.1667, 0.1667, 0.4364], ["Si", 0.3333, 0.5, 0.4364], ["Si", 0.5, 0.8333, 0.4364], ["Si", 0.5, 0.3333, 0.4364], ["Si", 0.6667, 0.6667, 0.4364], ["Si", 0.8333, 0.0, 0.4364], ["Si", 0.6667, 0.1667, 0.4364], ["Si", 0.8333, 0.5, 0.4364], ["Si", 0.0, 0.8333, 0.4364], ["Si", 0.0, 0.3333, 0.4364], ["C", 1.0, 0.5, 0.4227], ["C", 0.1667, 0.8333, 0.4227], ["C", 0.0, 0.0, 0.4227], ["C", 0.1667, 0.3333, 0.4227], ["C", 0.3333, 0.6667, 0.4227], ["C", 0.3333, 0.1667, 0.4227], ["C", 0.5, 0.5, 0.4227], ["C", 0.6667, 0.8333, 0.4227], ["C", 0.5, 1.0, 0.4227], ["C", 0.6667, 0.3333, 0.4227], ["C", 0.8333, 0.6667, 0.4227], ["C", 0.8333, 0.1667, 0.4227], ["Si", 1.0, 0.5, 0.3811], ["Si", 0.1667, 0.8333, 0.3811], ["Si", 0.0, 0.0, 0.3811], ["Si", 0.1667, 0.3333, 0.3811], ["Si", 0.3333, 0.6667, 0.3811], ["Si", 0.3333, 0.1667, 0.3811], ["Si", 0.5, 0.5, 0.3811], ["Si", 0.6667, 0.8333, 0.3811], ["Si", 0.5, 1.0, 0.3811], ["Si", 0.6667, 0.3333, 0.3811], ["Si", 0.8333, 0.6667, 0.3811], ["Si", 0.8333, 0.1667, 0.3811], ["C", 0.1667, 0.6667, 0.3672], ["C", 0.3333, 0.0, 0.3672], ["C", 0.1667, 0.1667, 0.3672], ["C", 0.3333, 0.5, 0.3672], ["C", 0.5, 0.8333, 0.3672], ["C", 0.5, 0.3333, 0.3672], ["C", 0.6667, 0.6667, 0.3672], ["C", 0.8333, 0.0, 0.3672], ["C", 0.6667, 0.1667, 0.3672], ["C", 0.8333, 0.5, 0.3672], ["C", 0.0, 0.8333, 0.3672], ["C", 0.0, 0.3333, 0.3672], ["H", 0.1667, 0.6667, 0.3437], ["H", 0.3333, 0.0, 0.3437], ["H", 0.1667, 0.1667, 0.3437], ["H", 0.3333, 0.5, 0.3437], ["H", 0.5, 0.8333, 0.3437], ["H", 0.5, 0.3333, 0.3437], ["H", 0.6667, 0.6667, 0.3437], ["H", 0.8333, 0.0, 0.3437], ["H", 0.6667, 0.1667, 0.3437], ["H", 0.8333, 0.5, 0.3437], ["H", 0.0, 0.8333, 0.3437], ["H", 0.0, 0.3333, 0.3437], ["Si", 0.0035, 0.5001, 0.0], ["Si", 0.1757, 0.8409, 0.0002], ["Si", 0.0015, 0.0002, 0.9998], ["Si", 0.168, 0.3333, 0.0017], ["Si", 0.3442, 0.6717, 0.001], ["Si", 0.3352, 0.1694, 0.9992], ["Si", 0.5006, 0.4993, 0.9995], ["Si", 0.6713, 0.833, 0.9985], ["Si", 0.5042, 0.0036, 0.9997], ["Si", 0.6687, 0.3349, 0.9999], ["Si", 0.8373, 0.6651, 0.0], ["Si", 0.8343, 0.1653, 0.9998], ["C", 0.1723, 0.6693, 0.0124], ["C", 0.3374, 0.0043, 0.0143], ["C", 0.1679, 0.1674, 0.0139], ["C", 0.3359, 0.501, 0.014], ["C", 0.5066, 0.8372, 0.0137], ["C", 0.5019, 0.3352, 0.0135], ["C", 0.6691, 0.6642, 0.0132], ["C", 0.835, 0.9999, 0.0137], ["C", 0.6699, 0.1688, 0.0136], ["C", 0.8382, 0.5011, 0.0139], ["C", 0.0041, 0.8331, 0.0133], ["C", 0.0024, 0.3344, 0.014], ["Si", 0.1675, 0.6672, 0.0551], ["Si", 0.3339, 0.0011, 0.0554], ["Si", 0.1665, 0.1664, 0.0553], ["Si", 0.334, 0.5001, 0.0556], ["Si", 0.5018, 0.8345, 0.0552], ["Si", 0.5003, 0.3338, 0.0551], ["Si", 0.6669, 0.6656, 0.055], ["Si", 0.833, 0.9997, 0.055], ["Si", 0.667, 0.1667, 0.0551], ["Si", 0.8341, 0.5002, 0.0554], ["Si", 0.0007, 0.8332, 0.0551], ["Si", 0.0, 0.3333, 0.0555], ["C", 0.1667, 0.5, 0.0691], ["C", 0.3333, 0.8333, 0.0691], ["C", 0.1667, 1.0, 0.0691], ["C", 0.3333, 0.3333, 0.0691], ["C", 0.5, 0.6667, 0.0691], ["C", 0.5, 0.1667, 0.0691], ["C", 0.6667, 0.5, 0.0691], ["C", 0.8333, 0.8333, 0.0691], ["C", 0.6667, 1.0, 0.0691], ["C", 0.8333, 0.3333, 0.0691], ["C", 0.0, 0.6667, 0.0691], ["C", 0.0, 0.1667, 0.0691], ["Si", 0.1667, 0.5, 0.1107], ["Si", 0.3333, 0.8333, 0.1107], ["Si", 0.1667, 1.0, 0.1107], ["Si", 0.3333, 0.3333, 0.1107], ["Si", 0.5, 0.6667, 0.1107], ["Si", 0.5, 0.1667, 0.1107], ["Si", 0.6667, 0.5, 0.1107], ["Si", 0.8333, 0.8333, 0.1107], ["Si", 0.6667, 1.0, 0.1107], ["Si", 0.8333, 0.3333, 0.1107], ["Si", 0.0, 0.6667, 0.1107], ["Si", 0.0, 0.1667, 0.1107], ["C", 0.1667, 0.6667, 0.1246], ["C", 0.3333, 0.0, 0.1246], ["C", 0.1667, 0.1667, 0.1246], ["C", 0.3333, 0.5, 0.1246], ["C", 0.5, 0.8333, 0.1246], ["C", 0.5, 0.3333, 0.1246], ["C", 0.6667, 0.6667, 0.1246], ["C", 0.8333, 0.0, 0.1246], ["C", 0.6667, 0.1667, 0.1246], ["C", 0.8333, 0.5, 0.1246], ["C", 0.0, 0.8333, 0.1246], ["C", 0.0, 0.3333, 0.1246], ["Si", 0.1667, 0.6667, 0.1661], ["Si", 0.3333, 0.0, 0.1661], ["Si", 0.1667, 0.1667, 0.1661], ["Si", 0.3333, 0.5, 0.1661], ["Si", 0.5, 0.8333, 0.1661], ["Si", 0.5, 0.3333, 0.1661], ["Si", 0.6667, 0.6667, 0.1661], ["Si", 0.8333, 0.0, 0.1661], ["Si", 0.6667, 0.1667, 0.1661], ["Si", 0.8333, 0.5, 0.1661], ["Si", 0.0, 0.8333, 0.1661], ["Si", 0.0, 0.3333, 0.1661], ["C", 1.0, 0.5, 0.1798], ["C", 0.1667, 0.8333, 0.1798], ["C", 0.0, 0.0, 0.1798], ["C", 0.1667, 0.3333, 0.1798], ["C", 0.3333, 0.6667, 0.1798], ["C", 0.3333, 0.1667, 0.1798], ["C", 0.5, 0.5, 0.1798], ["C", 0.6667, 0.8333, 0.1798], ["C", 0.5, 1.0, 0.1798], ["C", 0.6667, 0.3333, 0.1798], ["C", 0.8333, 0.6667, 0.1798], ["C", 0.8333, 0.1667, 0.1798], ["Si", 1.0, 0.5, 0.2214], ["Si", 0.1667, 0.8333, 0.2214], ["Si", 0.0, 0.0, 0.2214], ["Si", 0.1667, 0.3333, 0.2214], ["Si", 0.3333, 0.6667, 0.2214], ["Si", 0.3333, 0.1667, 0.2214], ["Si", 0.5, 0.5, 0.2214], ["Si", 0.6667, 0.8333, 0.2214], ["Si", 0.5, 1.0, 0.2214], ["Si", 0.6667, 0.3333, 0.2214], ["Si", 0.8333, 0.6667, 0.2214], ["Si", 0.8333, 0.1667, 0.2214], ["C", 0.1667, 0.6667, 0.2353], ["C", 0.3333, 0.0, 0.2353], ["C", 0.1667, 0.1667, 0.2353], ["C", 0.3333, 0.5, 0.2353], ["C", 0.5, 0.8333, 0.2353], ["C", 0.5, 0.3333, 0.2353], ["C", 0.6667, 0.6667, 0.2353], ["C", 0.8333, 0.0, 0.2353], ["C", 0.6667, 0.1667, 0.2353], ["C", 0.8333, 0.5, 0.2353], ["C", 0.0, 0.8333, 0.2353], ["C", 0.0, 0.3333, 0.2353], ["H", 0.1667, 0.6667, 0.2588], ["H", 0.3333, 0.0, 0.2588], ["H", 0.1667, 0.1667, 0.2588], ["H", 0.3333, 0.5, 0.2588], ["H", 0.5, 0.8333, 0.2588], ["H", 0.5, 0.3333, 0.2588], ["H", 0.6667, 0.6667, 0.2588], ["H", 0.8333, 0.0, 0.2588], ["H", 0.6667, 0.1667, 0.2588], ["H", 0.8333, 0.5, 0.2588], ["H", 0.0, 0.8333, 0.2588], ["H", 0.0, 0.3333, 0.2588], ["O", 0.8479, 0.1547, 0.6384], ["Hf", 0.0855, 0.9298, 0.7644], ["O", 0.6521, 0.6906, 0.7873], ["O", 0.1641, 0.3552, 0.639], ["O", 0.2292, 0.9346, 0.8523], ["N", 0.9315, 0.7198, 0.8571], ["O", 0.2649, 0.6549, 0.7449], ["Al", 0.8278, 0.49, 0.9461], ["O", 0.9417, 0.4521, 0.7401], ["Hf", 0.9918, 0.3215, 0.6672], ["N", 0.8195, 0.335, 0.6841], ["N", 0.674, 0.8106, 0.9616], ["Al", 0.0006, 0.3179, 0.9482], ["O", 0.666, 0.1711, 0.7402], ["N", 0.0042, 0.4955, 0.9604], ["N", 0.352, 0.9016, 0.7724], ["O", 0.8734, 0.8415, 0.9107], ["Al", 0.1826, 0.4429, 0.8916], ["O", 0.1511, 0.9896, 0.688], ["Hf", 0.6252, 0.3335, 0.8253], ["Hf", 0.3276, 0.9843, 0.6661], ["O", 0.1377, 0.4636, 0.7856], ["O", 0.3286, 0.5076, 0.864], ["Al", 0.8463, 0.8366, 0.9477], ["O", 0.6058, 0.7716, 0.8513], ["Al", 0.2866, 0.2475, 0.769], ["Hf", 0.1847, 0.6741, 0.9411], ["O", 0.6868, 0.9985, 0.6853], ["Hf", 0.7836, 0.7654, 0.8748], ["O", 0.2988, 0.347, 0.9087], ["O", 0.807, 0.8488, 0.6887], ["Al", 0.6353, 0.5242, 0.7731], ["O", 0.9071, 0.6245, 0.6894], ["O", 0.3603, 0.6763, 0.9642], ["O", 0.486, 0.1884, 0.6832], ["O", 0.4067, 0.6755, 0.8099], ["O", 0.0163, 0.3185, 0.9101], ["O", 0.6737, 0.0971, 0.8773], ["O", 0.1671, 0.4692, 0.6943], ["O", 0.709, 0.9748, 0.7964], ["Hf", 0.9623, 0.8306, 0.6677], ["Hf", 0.1853, 0.1806, 0.7049], ["Al", 0.4372, 0.6877, 0.8792], ["O", 0.6807, 0.3567, 0.9648], ["O", 0.4787, 0.9939, 0.639], ["O", 0.284, 0.6074, 0.9117], ["Hf", 0.7342, 0.0219, 0.8403], ["O", 0.9041, 0.9153, 0.756], ["Al", 0.9161, 0.6517, 0.8195], ["O", 0.4857, 0.2342, 0.8606], ["O", 0.8511, 0.1786, 0.9643], ["O", 0.34, 0.1635, 0.6376], ["O", 0.0051, 0.172, 0.6918], ["O", 0.8456, 0.6508, 0.6384], ["Al", 0.6439, 0.8352, 0.7049], ["Hf", 0.9785, 0.3885, 0.8189], ["O", 0.1886, 0.2991, 0.7437], ["O", 0.1561, 0.8418, 0.6397], ["Hf", 0.3744, 0.3425, 0.8677], ["Al", 0.4725, 0.3161, 0.658], ["O", 0.1754, 0.106, 0.7958], ["Al", 0.8348, 0.489, 0.6597], ["O", 0.3664, 0.8015, 0.8683], ["O", 0.6561, 0.3656, 0.6396], ["O", 0.2053, 0.8529, 0.9633], ["O", 0.2476, 0.1052, 0.7422], ["O", 0.0787, 0.7617, 0.7394], ["O", 0.1967, 0.1926, 0.8527], ["Al", 0.3181, 0.3219, 0.9462], ["O", 0.4508, 0.4009, 0.7768], ["Hf", 0.259, 0.6877, 0.7907], ["O", 0.543, 0.4865, 0.838], ["Hf", 0.0896, 0.9929, 0.8356], ["O", 0.4798, 0.4763, 0.6391], ["N", 0.3327, 0.1742, 0.9617], ["O", 0.362, 0.9015, 0.7021], ["Hf", 0.3557, 0.5352, 0.6684], ["N", 0.9623, 0.9728, 0.6397], ["O", 0.4946, 0.0089, 0.9645], ["Al", 0.2813, 0.825, 0.735], ["O", 0.9164, 0.2108, 0.8434], ["O", 0.0772, 0.63, 0.8183], ["O", 0.8844, 0.9502, 0.8501], ["O", 0.7411, 0.504, 0.7449], ["O", 0.6607, 0.8425, 0.6373], ["Hf", 0.4453, 0.0235, 0.87], ["O", 0.4982, 0.669, 0.6948], ["Al", 0.5408, 0.6398, 0.8204], ["Hf", 0.5664, 0.0474, 0.7793], ["O", 0.382, 0.0211, 0.9096], ["O", 0.8067, 0.4304, 0.9101], ["O", 0.0947, 0.7161, 0.9089], ["O", 0.3348, 0.6585, 0.6387], ["O", 0.9918, 0.9826, 0.9646], ["Al", 0.7308, 0.8653, 0.7694], ["O", 0.9758, 0.4807, 0.6383], ["O", 0.4705, 0.494, 0.9618], ["O", 0.5596, 0.6806, 0.9053], ["O", 0.5669, 0.0723, 0.8256], ["N", 0.8135, 0.3985, 0.8441], ["Hf", 0.6488, 0.1558, 0.6966], ["O", 0.7582, 0.5269, 0.8008], ["O", 0.8453, 0.6621, 0.9622], ["O", 0.3531, 0.34, 0.6846], ["O", 0.0708, 0.4891, 0.8676], ["O", 0.1663, 0.3335, 0.964], ["O", 0.8417, 0.2936, 0.788], ["Al", 0.9166, 0.595, 0.7264], ["Hf", 0.1212, 0.7127, 0.8671], ["Al", 0.8044, 0.9781, 0.6578], ["O", 0.009, 0.8275, 0.8028], ["Al", 0.7613, 0.3434, 0.7592], ["O", 0.6266, 0.8737, 0.7416], ["Hf", 0.8474, 0.3185, 0.8821], ["Al", 0.5135, 0.6717, 0.9436], ["O", 0.5893, 0.2525, 0.7834], ["Hf", 0.1275, 0.4479, 0.7395], ["Al", 0.3632, 0.0339, 0.9469]]}, "definitions": "The barrier for holes is the channel's valence edge less the insulator's, and that for electrons is the insulator's conduction edge less the channel's. By our own rule, the glass's valence edge passes over one filled level for every 20 anions, which in oxides usually puts it 0.2 to 0.7 eV under the highest, and with nitrogen can put it further. Its conduction edge passes over up to as many empty levels that are spread over fewer than ten atoms.", "run_times": ["r²SCAN and HSE06 on the channel's crystal (8 atoms): 8 s on 16 vCPUs (Intel Xeon).", "melt, quench and vibrations of the glass with PET-MAD, 6 runs (112 atoms): 1,191 to 1,265 s each on 4 vCPUs (Intel Xeon).", "r²SCAN relaxation of the glass in the DFT code, 6 runs (112 atoms): 150 to 450 s each on 16 vCPUs (AMD EPYC).", "levels of the glass in the DFT code, once with HSE06 and twice with dielectric-dependent PBE0, 6 runs (112 atoms): 351 to 1,227 s each on 16 vCPUs (AMD EPYC, Intel Xeon).", "melt and quench of the insulator on the channel with PET-MAD, 10 runs (286 atoms): 765 to 1,638 s each on 16 vCPUs (AMD EPYC, Intel Xeon).", "r²SCAN relaxation of the stack in the DFT code, 10 runs (382 atoms): 304 to 723 s each on 16 vCPUs (Intel Xeon)."]}